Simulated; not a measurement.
{"material": "amorphous Sn₆₈In₁₇W₁₅ oxide", "family": "amorphous oxide semiconductors", "design": {"base": "Sn", "second": "In", "second_percent": 17, "third": "W", "third_percent": 15, "fourth": null, "fourth_percent": 0}, "nominal_atomic_percent": {"In": 5.55, "O": 67.37, "Sn": 22.19, "W": 4.89}, "method": "One cell of this glass, which learned potentials quenched from the melt and DFT then relaxed. One cell's values scatter about the glass's. Springs kept the hot anions from pairing. So fast a quench leaves more disorder than a real glass has, and the composition may really crystallise or unmix. VASP then calculated the cells in r²SCAN+rVV10 at one k-point, without spin. A cell counts as relaxed if no force is over 0.15 eV/Å. A learned potential proposes how the ions follow a strain or a field, and directions in which it slides are pinned. That can leave one cell's modulus a fifth too high. The moduli are Voigt's averages, an upper bound. Neighbours are counted within 1.32 times the cation's usual distance to its three nearest anions, and their means are over the cations. The mean bond length averages each kind of bond's median. The formation energy is from the elements' crystals and molecules, whose runs had their own cutoff and k-meshes, with no correction. The electrons' responses are plain r²SCAN's. ε∞ is from our DFT code, by perturbation theory on a 3×3×3 mesh, with the cells as VASP had relaxed them. The ions' part of κ is VASP's, with Born charges from a finite field at one k-point. The spectrum is VASP's, of independent electrons on a 3×3×3 mesh, with the empty bands raised by HSE06's shift. Tauc's line is fitted where α is 30,000 to 200,000 per cm, and no gap is given where it ends well below the cells' lowest transitions. The index is at 633 nm, from our DFT code's ε∞, with that spectrum's dispersion.", "check_against_measurements": {"summary": "Against measurements on dense films and bulk glasses of oxides and oxynitrides, this method's mean error, and its root-mean-square error in a change, were: density 1% low and 5% (45 cases); Young's modulus 18% low and 21% (29 cases); index 1% high and 3% (34 cases); dielectric constant κ 3% low and 37% (76 cases); Tauc gap 13% low and 23% (31 cases, and 1 with no value). Over amorphous materials of all sorts, they were 1% high and 2% for 50 bond lengths, and 1% high and 13% for 53 coordination numbers. No formation energy or thermal conductivity was compared. Those cases had ε∞ from VASP's finite field at one k-point, so the index and κ with our DFT code's ε∞ haven't been compared with measurements.", "properties": {"density": {"bar": "met", "least_change_taken_as_resolved": "12%"}, "Young's modulus": {"bar": "missed, with an error in a change of 21% (23% among films), against a bar of 11% and 64% for predicting no change", "least_change_taken_as_resolved": "26%"}, "refractive index": {"bar": "missed, with an error in a change of 4.1% among films, against a bar of 3.5% and 19% for predicting no change", "least_change_taken_as_resolved": "7%"}, "dielectric constant κ": {"bar": "missed, with an error in a change of 37% (45% among films), against a bar of 15% and 90% for predicting no change", "least_change_taken_as_resolved": "57%"}, "mean bond length": {"bar": "missed, with an error in a change of 2.7% among films, against a bar of 2% and 22% for predicting no change", "least_change_taken_as_resolved": "4%"}, "mean coordination number": {"bar": "missed, with an error in a change of 13% (15% among films), against a bar of 10% and 69% for predicting no change", "least_change_taken_as_resolved": "17%"}}}, "atoms_in_the_cell": {"In": 6, "O": 70, "Sn": 23, "W": 5}, "density_g_per_cm3": 6.746, "mean_coordination": 5.794, "mean_bond_length_angstrom": 2.047, "formation_energy_ev_per_atom": -1.838, "static_dielectric_constant": 19.726, "refractive_index": 2.119, "electronic_dielectric_constant": 4.285, "hse06_gap_between_levels_at_gamma_ev": 3.019, "failures": ["It gave no elastic constants. They came out unstable, which this method's noise can cause."], "structure_from_the_learned_potential": {"cubic_cell_side_angstrom": 11.076, "positions_angstrom": {"In": [[3.335, 3.892, 10.349], [10.401, 7.386, 7.351], [3.063, 1.044, 4.759], [6.514, 4.965, 8.251], [6.852, 8.554, 1.136], [2.44, 9.101, 7.457]], "O": [[7.839, 3.046, 4.602], [7.233, 3.406, 9.52], [5.927, 10.202, 1.982], [3.765, 8.749, 2.797], [1.498, 4.013, 9.336], [8.802, 8.341, 6.375], [4.541, 0.085, 8.029], [2.171, 1.684, 9.882], [4.548, 5.814, 8.16], [10.399, 3.025, 5.176], [0.569, 8.831, 6.658], [1.847, 7.489, 1.199], [1.229, 1.678, 3.4], [6.976, 0.953, 8.759], [10.946, 5.855, 10.414], [6.13, 8.408, 9.129], [5.842, 4.637, 3.164], [1.798, 7.659, 4.088], [6.947, 6.787, 7.269], [2.39, 4.766, 6.261], [10.583, 3.081, 8.1], [5.525, 2.267, 6.316], [10.084, 8.303, 3.97], [3.082, 5.945, 10.45], [8.593, 9.703, 8.602], [6.834, 6.798, 2.16], [6.485, 8.379, 4.459], [8.123, 4.043, 7.246], [8.351, 1.162, 6.697], [1.816, 5.289, 2.983], [3.849, 2.813, 3.913], [10.998, 8.461, 9.861], [2.446, 10.15, 5.27], [2.943, 8.334, 9.337], [3.952, 8.084, 6.493], [7.761, 3.898, 1.573], [4.89, 10.93, 5.184], [9.608, 3.247, 10.702], [2.7, 3.2, 1.231], [10.118, 10.695, 4.94], [9.986, 0.959, 9.395], [5.865, 5.801, 10.368], [3.304, 0.47, 2.524], [7.717, 1.397, 0.6], [1.132, 6.577, 8.189], [10.209, 7.25, 1.308], [6.649, 9.651, 6.755], [9.15, 1.485, 2.683], [0.329, 2.056, 0.887], [4.415, 2.535, 9.136], [5.208, 3.454, 0.543], [8.343, 9.64, 2.528], [10.513, 5.52, 6.418], [2.65, 1.902, 6.769], [2.272, 10.354, 0.367], [10.326, 3.944, 2.308], [1.915, 10.882, 8.306], [8.269, 6.02, 4.607], [5.629, 4.991, 5.726], [4.774, 0.886, 0.357], [4.136, 6.103, 1.787], [4.294, 6.798, 4.347], [8.899, 7.151, 8.861], [4.917, 8.479, 0.281], [0.778, 9.933, 2.819], [10.512, 10.566, 0.77], [6.026, 1.874, 2.936], [8.215, 5.815, 0.08], [7.58, 0.125, 4.468], [8.602, 8.705, 11.063]], "Sn": [[6.259, 0.523, 6.778], [9.23, 1.44, 4.871], [10.214, 9.021, 2.055], [8.597, 2.331, 8.321], [6.098, 1.922, 10.3], [6.386, 6.339, 4.157], [4.3, 2.181, 1.959], [1.193, 3.472, 2.556], [9.849, 10.128, 10.023], [9.03, 4.473, 5.501], [8.413, 9.311, 4.692], [4.574, 7.21, 9.77], [7.332, 0.457, 2.423], [3.912, 6.002, 6.256], [0.293, 2.425, 9.894], [1.486, 7.133, 10.164], [4.043, 10.069, 1.184], [0.87, 4.643, 7.528], [1.264, 0.404, 1.652], [0.671, 9.297, 4.734], [4.45, 9.027, 4.704], [5.812, 3.188, 4.593], [6.064, 5.206, 1.205]], "W": [[9.156, 2.905, 1.342], [9.47, 6.882, 10.683], [7.429, 8.431, 7.872], [2.732, 6.879, 2.649], [3.115, 1.157, 8.312]]}}, "structure_relaxed_by_dft": {"cubic_cell_side_angstrom": 11.034, "positions_angstrom": {"In": [[3.319, 3.881, 10.336], [10.381, 7.361, 7.341], [3.039, 1.055, 4.767], [6.429, 4.892, 8.118], [6.83, 8.528, 1.155], [2.435, 9.095, 7.447]], "O": [[7.834, 3.038, 4.579], [7.179, 3.405, 9.46], [5.904, 10.172, 2.008], [3.746, 8.729, 2.803], [1.498, 4.003, 9.303], [8.777, 8.291, 6.343], [4.509, 0.066, 7.988], [2.177, 1.675, 9.9], [4.477, 5.782, 8.124], [10.424, 3.05, 5.079], [0.558, 8.833, 6.665], [1.804, 7.466, 1.237], [1.201, 1.653, 3.421], [6.957, 0.94, 8.724], [10.882, 5.819, 10.344], [6.065, 8.391, 9.052], [5.82, 4.614, 3.154], [1.813, 7.642, 4.146], [6.88, 6.751, 7.194], [2.377, 4.721, 6.181], [10.579, 3.044, 8.028], [5.552, 2.293, 6.335], [10.066, 8.254, 3.969], [3.053, 5.926, 10.435], [8.54, 9.676, 8.546], [6.815, 6.77, 2.155], [6.463, 8.358, 4.409], [8.13, 4.047, 7.208], [8.357, 1.175, 6.672], [1.824, 5.288, 3.08], [3.82, 2.821, 3.924], [10.934, 8.402, 9.773], [2.456, 10.124, 5.277], [2.918, 8.315, 9.32], [3.954, 8.074, 6.479], [7.736, 3.862, 1.564], [4.897, 10.938, 5.15], [9.56, 3.24, 10.61], [2.642, 3.194, 1.276], [10.105, 10.657, 4.934], [9.966, 0.94, 9.337], [5.815, 5.759, 10.321], [3.282, 0.472, 2.522], [7.705, 1.377, 0.584], [1.169, 6.535, 8.138], [10.127, 7.195, 1.299], [6.63, 9.609, 6.682], [9.146, 1.478, 2.67], [0.27, 2.024, 0.868], [4.398, 2.531, 9.091], [5.174, 3.436, 0.552], [8.342, 9.604, 2.507], [10.495, 5.512, 6.376], [2.627, 1.918, 6.766], [2.251, 10.288, 0.373], [10.306, 3.951, 2.282], [1.859, 10.86, 8.307], [8.249, 6.008, 4.553], [5.6, 4.966, 5.732], [4.751, 0.874, 0.355], [4.116, 6.088, 1.793], [4.279, 6.767, 4.329], [8.819, 7.092, 8.794], [4.904, 8.45, 0.281], [0.789, 9.908, 2.823], [10.481, 10.481, 0.751], [6.0, 1.866, 2.933], [8.155, 5.752, 0.066], [7.572, 0.132, 4.461], [8.535, 8.649, 10.978]], "Sn": [[6.261, 0.525, 6.757], [9.239, 1.444, 4.85], [10.212, 8.958, 2.06], [8.584, 2.341, 8.298], [6.076, 1.907, 10.256], [6.361, 6.319, 4.142], [4.27, 2.182, 1.967], [1.192, 3.482, 2.677], [9.804, 10.078, 9.964], [9.025, 4.474, 5.452], [8.388, 9.273, 4.672], [4.545, 7.18, 9.735], [7.323, 0.462, 2.42], [3.865, 5.995, 6.219], [0.302, 2.411, 9.85], [1.468, 7.098, 10.127], [4.03, 10.036, 1.183], [0.882, 4.604, 7.476], [1.251, 0.412, 1.636], [0.678, 9.271, 4.739], [4.449, 9.028, 4.701], [5.8, 3.173, 4.585], [6.063, 5.182, 1.192]], "W": [[9.15, 2.887, 1.317], [9.397, 6.841, 10.626], [7.391, 8.377, 7.823], [2.735, 6.877, 2.675], [3.1, 1.151, 8.306]]}}, "run_times": ["r²SCAN response to a field in our DFT code, 4 runs (96 to 104 atoms): 30 to 37 s each on one H100."]}